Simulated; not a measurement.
{"formula": "KNa2HfCl8", "space_group": "P2/m", "property": "relaxed structure and formation energy", "method": {"name": "r²SCAN+rVV10", "program": "dft"}, "notes": ["A learned potential took the relaxation's first steps, and DFT finished it. No distortion of lower symmetry was looked for, except any that an order of spins or orbitals brings, so the crystal may be unstable against one.", "The values with spin–orbit coupling rest on a further run, with no atom moved and the spins started along c. All the others leave it out.", "The hull is built from a list of measured and predicted phases of these elements, in the same method. Most of those were relaxed by a learned potential and then loosely by DFT, which in a few left the potential's cell as it was.", "In our tests the cohesive energies of 22 transition metals missed by 0.4 eV per atom on average, and a compound carries its elements' errors in proportion.", "A label such as Cl1 counts that element's sites, in the structure's order.", "The formation energy is relative to bcc K, bcc Na, hcp Hf and Cl₂ molecules.", "Our list of phases has no other structure of this formula, so none was compared.", "Its gap is called direct or indirect in the zone of the magnetic cell, which is twice as large as the crystal's primitive cell and folds its bands.", "r²SCAN+rVV10 can choose the wrong magnetic order, or give one to a crystal that really has none."], "caution": "Some of these results are doubtful; see the notes after them.", "structure": {"cell": {"a": 5.694, "b": 8.842, "c": 6.421, "beta": 91.59}, "sites": [["K", "1a", 0, 0, 0], ["Na", "2l", 0.5, 0.2699, 0.5], ["Hf", "1b", 0, 0.5, 0], ["Cl", "2m", 0.2372, 0, 0.4778], ["Cl", "2n", 0.2393, 0.5, 0.3235], ["Cl", "4o", 0.242, 0.2991, 0.8554]], "relaxed_in": "r²SCAN+rVV10", "before_relaxation": {"source": "a calculated one from the Alexandria database", "space_group": "P2/m", "cell": {"a": 5.762, "b": 9.041, "c": 6.659, "beta": 91.26}, "sites": [["K", "1a", 0, 0, 0], ["Na", "2l", 0.5, 0.2743, 0.5], ["Hf", "1b", 0, 0.5, 0], ["Cl", "2m", 0.2477, 0, 0.4828], ["Cl", "2n", 0.2382, 0.5, 0.3125], ["Cl", "4o", 0.2389, 0.3025, 0.8572]]}}, "values": {"formation_energy_eV_per_atom": -1.985, "energy_above_hull_meV_per_atom": 86, "cohesive_energy_eV_per_atom": 3.68, "band_gap_eV": 0.68, "gap_is_direct": true, "least_direct_gap_eV": 0.68, "density_g_per_cm3": 2.81, "volume_Å3_per_atom": 26.93, "magnetic_order": "antiferromagnetic", "kind_of_order_is_decided_in_this_method": true, "net_moment_μB_per_formula_unit": 0.0, "formation_energy_with_spin_orbit_eV_per_atom": -1.984, "band_gap_with_spin_orbit_eV": 0.71, "dimensions_of_bonding": 3, "is_polar": false, "nearest_neighbours_Å": {"Hf–Cl": 2.45, "Cl–Cl": 2.72, "Na–Cl": 2.74, "K–Cl": 3.13}, "neighbours": {"K": "8 Cl (4 at 3.13, 2 at 3.32 and 2 at 3.65 Å)", "Na": "6 Cl (2 at 2.74, 2 at 2.76 and 2 at 2.82 Å)", "Hf": "6 Cl at 2.45 Å [HfCl₆ octahedron, angles 87 to 93°]", "Cl1": "1 Cl at 2.72 Å, 2 Na at 2.82 Å and 2 K at 3.32 and 3.65 Å", "Cl2": "1 Hf at 2.45 Å and 2 Na at 2.74 Å", "Cl3": "1 Hf at 2.45 Å, 1 Na at 2.76 Å and 1 K at 3.13 Å"}, "lowest_mixture_of_other_formulas": [{"formula": "K2HfCl6", "space_group": "P2_1/c", "share_of_atoms": 0.375, "formation_energy_eV_per_atom": -2.324, "structure_is_from": "Alexandria"}, {"formula": "Na2HfCl6", "space_group": "P2_1/c", "share_of_atoms": 0.375, "formation_energy_eV_per_atom": -2.196, "structure_is_from": "OQMD"}, {"formula": "NaCl", "space_group": "Fm-3m", "share_of_atoms": 0.167, "formation_energy_eV_per_atom": -2.147, "structure_is_from": "the Materials Project"}, {"formula": "Cl2", "space_group": "Cmce", "share_of_atoms": 0.083, "formation_energy_eV_per_atom": -0.207, "structure_is_from": "the Materials Project"}], "energy_above_that_mixture_meV_per_atom": 86}, "notes_on_the_results": {"notes": ["Through its 6 Cl, Na shares edges with 2 Na, and corners with 4 Hf. Through its 6 Cl, Hf shares corners with 8 Na. That count leaves out K.", "Where a spin is spread over several atoms, as here, the gap in r²SCAN+rVV10 was typically about half of HSE06's in our tests."], "on_the_method": {"known_error": "On compounds with a large volume per atom in our tests, it missed measured formation enthalpies by 0.06 eV per atom and volumes by 1.7% on average. Its competing phases and elements may have used any of our builds. Put on one zero, their energies agreed within 0.13 meV per atom in nine of ten, but about one magnetic run in fifty ended in another state."}}, "run_times": {"relaxation_and_ground_state": ["The learned potential PET-MAD, first guess at the structure, which DFT may not use (12 atoms): 21 s on 4 vCPUs (AMD EPYC).", "r²SCAN+rVV10 single point, 5 runs (12 atoms): from 14 s (60 k-points, light settings) to 16 s (36 k-points, spin-polarised) on 4 vCPUs (Intel Xeon), summing to 72 s.", "r²SCAN+rVV10 single point, 7 runs: from 12 s (24 atoms, 36 k-points, spin-polarised, light settings) to 19 s (24 atoms, 72 k-points, spin-polarised) on 16 vCPUs, summing to 1.8 min.", "r²SCAN+rVV10 relaxation, 3 runs (spin-polarised, 6 steps): from 33 s (12 atoms, 120 k-points) to 62 s (24 atoms, 36 k-points) on 16 vCPUs (Intel Xeon), summing to 2.2 min.", "r²SCAN+rVV10 single point with band energies, 3 runs (24 atoms, spin-polarised): from 41 s (24 k-points, bands at 11 k-points) to 94 s (72 k-points, bands at 58 k-points) on 16 vCPUs (Intel Xeon), summing to 3.7 min.", "r²SCAN+rVV10+SOC single point with band energies (24 atoms, 24 k-points, bands at 11 k-points): 69 s on 16 vCPUs (Intel Xeon).", "Together these used 2.4 vCPU-hours."]}}